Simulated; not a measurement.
{"formula": "AgZn2GaSe4", "space_group": "Pm", "property": "surface energy and work function", "of": {"face": "(0 0 1)", "terminations": ["AgSe, with GaSe at 1.29 Å beneath it as cut", "ZnSe, with ZnSe at 1.14 Å and GaSe at 3.39 Å beneath it as cut"]}, "method": {"name": "r²SCAN on a slab", "program": "dft", "known_error": "In our r²SCAN tests, work functions were 0.2 eV too low on average and up to 0.7 (37 faces of 16 crystals), and five elements' mean surface energies within 21% of measurement; compounds' are untested."}, "notes": ["The surface stress is rough: in our test on one face of a metal, it went from 0.8 to 1.9 N/m with the mesh and the thickness.", "The cut breaks 3.7 Ag–Se (2.58 Å) and 3.7 Zn–Se (2.58 Å) bonds per nm², for the two new faces together.", "The slab's two sides differ, so its energy and stress are their means, and any pair of numbers is in the order of the terminations.", "The slab is bare and stoichiometric. A learned potential (PET-OMat) chose its cut and starting positions, from which r²SCAN relaxed it, with its middle held. A reconstruction may have been missed, and no other thickness was tried.", "The remaining notes are on the crystal's structure and ground state.", "r²SCAN puts Cu's and Ag's filled d levels too high, so such a compound's gap is typically 0.6 to 1.1 eV too narrow, and can close."], "caution": "Some of these results are doubtful; see the notes after them.", "structure": {"cell": {"a": 6.748, "b": 4, "c": 7.11, "beta": 89.78}, "sites": [["Ag", "1a", 0, 0, 0], ["Zn", "1a", 0.4991, 0, 0.3402], ["Zn", "1b", 0.0354, 0.5, 0.4972], ["Ga", "1b", 0.4967, 0.5, 0.8173], ["Se", "1a", 0.1427, 0, 0.3367], ["Se", "1a", 0.6165, 0, 0.9944], ["Se", "1b", 0.1497, 0.5, 0.8144], ["Se", "1b", 0.6512, 0.5, 0.4992]], "relaxed_in": "r²SCAN", "starting_structure": "a calculated one from the Materials Project", "slab": {"atoms": 16, "thickness_A": 14.2, "surface_cell": {"a": 4.0, "b": 6.75, "gamma": 90.0}}}, "values": {"mean_surface_energy_J_per_m2": 0.25, "work_function_eV": [4.92, 3.94], "mean_tensile_surface_stress_averaged_over_directions_N_per_m": 0.1, "outer_atoms_move_out_from_slab_middle_A": [{"Ag": -0.49, "Se": 0.06}, {"Zn": -0.54, "Se": 0.26}]}, "ground_state": {"method": "r²SCAN", "program": "dft", "energy_above_hull_meV_per_atom": 57, "magnetic_order": "none"}, "notes_on_the_results": {"notes": ["The atoms of so soft a crystal can stay where the learned potential left them, with forces under the limit, so the outer atoms' moves are unsure.", "The remaining notes are on the crystal's structure and ground state.", "Another structure of this formula, one from the Materials Project in space group I-42m, lies 48 meV per atom below the crystal."]}, "run_times": {"this_property": ["The learned potential PET-OMat, first guess at the structure, which DFT may not use (8 atoms): 11 s on 4 vCPUs (AMD EPYC).", "The learned potential PET-OMat, screening and relaxations of candidate slabs, 3 runs (at most 112 atoms): from 37 s (1 face) to 5.0 min (13 faces) on 16 vCPUs, summing to 6.4 min.", "r²SCAN relaxation in a fixed cell, 3 runs (cell with vacuum): from 34 s (16 atoms, 60 k-points, 5 steps) to 1.7 min (24 atoms, 36 k-points, 6 steps) on 16 vCPUs (AMD EPYC), summing to 3.4 min.", "r²SCAN single point, 6 runs: from 30 s (8 atoms, 1,224 k-points) to 74 s (24 atoms, 72 k-points, cell with vacuum) on 16 vCPUs (AMD EPYC), summing to 5.3 min.", "r²SCAN single point with band energies, 2 runs (cell with vacuum): 92 s (32 atoms, 56 k-points, bands at 16 k-points) and 1.9 min (24 atoms, 72 k-points, bands at 20 k-points) on 16 vCPUs (AMD EPYC).", "Together these used 5.0 vCPU-hours.", "These runs were for 3 cuts of its faces together."]}}